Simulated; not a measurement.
{"formula": "YMgAu2", "space_group": "P4/mmm", "property": "optical response and colour of a metal", "method": {"name": "r²SCAN", "program": "dft", "known_error": "In our tests on 21 metals, its reflectance near 633 nm missed the measured one by 4 percentage points in the median, but by 19 to 28 in copper, TiN and AuAl₂, and in an earlier test by 38 in VN."}, "notes": ["The spectrum is that of independent particles, without local fields or spin–orbit coupling. The free electrons' damping isn't calculated, but taken as 0.1 eV. The transitions between bands are smeared by 0.1 eV, and their lifetimes, which would smooth peaks and dips, are left out.", "A reflectance is a flat surface's at normal incidence, and the colour is that of its mirror reflection in daylight. They and ε are means over polarisations. The film is free-standing and has that mean ε, and the sunlight is AM1.5G. The sphere is far smaller than the wavelength, and a value for a range is a mean over photon energy.", "r²SCAN puts the filled d bands of Au too high, so any transitions from them begin too low, in a true metal by some tenths of an eV.", "The lowest plasmon is taken as the first energy at which ε₁ rises through zero with an ε₂ under 2, or under 5 if that zero is sharp. The strongest peak of energy loss can lie far higher. Over 8 eV ε₁ often grazes zero, so the plasmon can be many eV wide, and another zero could have counted. Its energy hasn't been tested against measurement."], "caution": "The crystal's structure or ground state is in some doubt; see the notes after the results.", "values": {"unscreened_plasma_energy_of_free_electrons_eV": 6.52, "polarisation_of_plasmon_and_onset": "none, as they are those of the mean ε", "lowest_plasmon_eV": 11.74, "interband_onset_eV": null, "reflectance_percent": {"450 nm": 47, "550 nm": 73, "633 nm": 79, "650 nm": 79}, "permittivity_at_633_nm": {"ε1": -15, "ε2": 10}, "interband_ε2": {"0.5 eV": 51, "0.75 eV": 48, "1 eV": 28, "1.25 eV": 19, "1.5 eV": 18, "2 eV": 8.6, "3 eV": 7.3, "5 eV": 7.9}, "plasmonic_quality_−ε1/ε2_at_633_nm": 1.5, "colour_CIELAB": {"L*": 88, "a*": -2, "b*": 22, "C*": 22}, "sunlight_absorbed_by_an_opaque_piece_percent": 27, "daylight_through_a_10_nm_film_percent": 44, "width_of_hyperbolic_range_eV": 0.0, "absorption_of_a_small_sphere_in_water_um2_per_um3": {"400 to 700 nm": 32, "700 to 1350 nm": 3.4}, "mean_interband_ε2_from_800_to_2500_nm": 32}, "structure": {"cell": {"a": 3.437, "c": 6.901}, "sites": [["Y", "1a", 0, 0, 0], ["Mg", "1b", 0, 0, 0.5], ["Au", "2h", 0.5, 0.5, 0.2698]], "relaxed_in": "r²SCAN", "starting_structure": "a calculated one from the Alexandria database"}, "ground_state": {"method": "r²SCAN", "program": "dft", "energy_above_hull_meV_per_atom": 64, "magnetic_order": "none"}, "notes_on_the_results": {"notes": ["The free electrons' plasma energy is 6.52 eV (6.5 across c and 6.6 along c). The mean ε₁ first rises through zero at 4.11 eV, but with an ε₂ of 4.6 that is too damped to count as a plasmon. With such a loss a zero counts only if its width is under a fifth of its energy, and this one's width is 1.79 eV. The lowest zero that is sharp, or has little loss, is the plasmon at 11.74 eV. By axis, the lowest plasmons are: none under 8 eV (a zero at 4.49 eV is too damped) across c and 6.87 eV (a zero at 3.25 eV is too damped) along c.", "Up to 8 eV, the mean ε₂ of the transitions between bands has local peaks of 7.3 at 3.0 eV and 7.9 at 5.0 eV. It is already over 1 at 0.3 eV, the lowest energy that is looked at, so no onset is given. A clear window, in which it stays under 1 just above the plasmon, is looked for only where the plasmon lies under 5 eV.", "At 633 nm, by axis, ε is −16 + 13i across c and −14 + 4.3i along c. Depending on the polarisation, it reflects 75% across c and 86% along c, a contrast of 11 points.", "Between 0.5 and 5 eV, a small sphere of it in water absorbs with its most prominent peak at 4.10 eV, where its cross-section for each volume is 66 μm² per μm³ and ε is −2.1 + 4.7i for the polarisation that absorbs most. The sphere's plasmon needs ε₁ near −3.5 and a small ε₂.", "From 3.25 eV to 4.49 eV, ε₁ is negative for one polarisation and positive for another, and that is the widest of several such stretches. But to count as hyperbolic it has to be larger in size than ε₂ in both, and no such range is 0.05 eV wide. Within that stretch it comes nearest at 3.92 eV, where ε is −3.0 + 5.5i across c and 2.8 + 3.9i along c.", "The remaining notes are on the crystal's structure and ground state.", "The crystal lies 64 meV per atom above another structure of this formula, one from OQMD in space group P6_3/mmc."]}, "run_times": {"this_property": ["r²SCAN single point with independent-particle optics (4 atoms, 810 k-points, 405-point k-mesh for the optics, 62 bands, k·p interpolation between the k-points): 29 s on 4 vCPUs (Intel Xeon)."]}}